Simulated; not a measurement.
{"material": "amorphous Ga₀.₆Ti₀.₄O₁.₇ on 4H-SiC", "family": "amorphous insulators on GaN and silicon carbide", "design": {"channel": "4H-SiC", "host": "Ga", "guest": "Ti", "share": 0.4, "nitrogen": 0}, "what": "one cell of amorphous Ga₀.₆Ti₀.₄O₁.₇", "formula": "Ga26Ti17O73", "method": "Quenched from the melt with the learned potential PET-MAD, which also gave the vibrations, and relaxed with its cell in r²SCAN (our DFT code). The gap with vibrations is from one snapshot, so its difference from the gap at rest is noisy. A gap is at Γ. It passes over one filled level for every 20 anions, and up to as many empty ones that are spread over fewer than ten atoms. The optical permittivity is from r²SCAN in VASP.", "check_against_measurements": {"summary": "Barriers for holes were compared with 18 photoemission values from three groups, mostly of simple oxides on GaN. A change of insulator within one group's values was 0.63 eV off, against 1.03 eV for predicting no change, but among the metal oxides alone it was hardly better than predicting no change. Barriers for electrons failed the same check (1.6 eV off, no better than no change), and oxynitrides, the interface's own dipole and the other properties are unchecked.", "properties": {"barrier for holes": {"bar": "missed, with an error in a change of 0.63 eV, where 0.5 was allowed and predicting no change gives 1.03", "least_change_taken_as_resolved": "0.65 eV"}}, "failed": {"barrier for electrons": "an error in a change of 1.63 eV, against a bar of 0.50 and 1.60 for predicting no change"}}, "known_limit": "Against 12 measured cases on GaN and SiC, ten of this method's conduction edges were within about 0.8 eV, as often high as low. MgO's was about 3 eV too low, and that of an oxide of Al and Ti 1.5 eV too high. So a change in the barrier for electrons between insulators was no better than predicting none.", "caveats": ["By our own rule, a cell is partly crystallised if its cations' strongest Bragg peak is over half a perfect crystal's. Glassy ones have 0.15 to 0.4 of it, and some lie between.", "The hybrid's gaps of these glasses can miss those of real films by about 2 eV either way. Silica's is 9.9 eV against a measured 8.9 (Afanas'ev and Stesmans, 2000), and MgO's barriers on GaN are 2.3 eV for holes and 0.1 for electrons, against a measured 1.2 and 2.8 (Supardan and colleagues, 2019)."], "quench_ps": 14.4, "partly_crystallised": false, "density_g_cm3": 3.951, "optical_permittivity_zz": 3.644, "gap_ev": {"r2scan": 3.448, "hse06": 4.692, "dielectric_dependent_pbe0": 5.699, "dielectric_dependent_pbe0_with_vibrations": 5.564}, "cations": {"Ga": {"anions_around": 4.346, "median_bond_angstrom": 1.871}, "Ti": {"anions_around": 5.235, "median_bond_angstrom": 1.913}}, "largest_force_left_ev_angstrom": 0.031, "structure_from_learned_potential": {"lattice_angstrom": [[11.711, 0.0, 0.0], [0.0, 11.711, 0.0], [0.0, 0.0, 11.711]], "sites_fractional": [["Ga", 0.6542, 0.5956, 0.2619], ["O", 0.6503, 0.5683, 0.0984], ["O", 0.2678, 0.385, 0.2052], ["O", 0.2313, 0.9913, 0.3949], ["O", 0.6804, 0.6005, 0.4256], ["O", 0.8808, 0.9209, 0.8005], ["Ga", 0.9158, 0.3104, 0.3583], ["Ga", 0.0184, 0.5208, 0.4158], ["O", 0.9057, 0.8567, 0.3188], ["Ti", 0.5873, 0.0591, 0.8775], ["O", 0.9213, 0.0116, 0.4693], ["O", 0.9051, 0.1837, 0.9729], ["Ti", 0.9997, 0.1173, 0.0924], ["Ti", 0.5858, 0.1284, 0.2154], ["O", 0.4665, 0.4113, 0.8595], ["O", 0.4909, 0.6539, 0.7307], ["O", 0.4329, 0.0927, 0.1732], ["Ti", 0.3725, 0.5028, 0.2083], ["O", 0.1438, 0.8724, 0.8009], ["O", 0.7077, 0.8767, 0.4558], ["Ga", 0.0954, 0.6997, 0.5951], ["Ga", 0.4013, 0.5284, 0.7708], ["O", 0.2167, 0.786, 0.9744], ["O", 0.1724, 0.7746, 0.485], ["Ga", 0.57, 0.3791, 0.3364], ["Ga", 0.385, 0.7099, 0.6198], ["O", 0.6155, 0.9746, 0.2454], ["O", 0.0914, 0.5043, 0.1029], ["O", 0.3033, 0.6077, 0.1142], ["O", 0.479, 0.1689, 0.9003], ["O", 0.0089, 0.1796, 0.3566], ["O", 0.6495, 0.0913, 0.5623], ["O", 0.6989, 0.4179, 0.2564], ["O", 0.2676, 0.3254, 0.4942], ["Ga", 0.9623, 0.1376, 0.5566], ["Ti", 0.3451, 0.2395, 0.1932], ["O", 0.6672, 0.1542, 0.3524], ["O", 0.077, 0.3839, 0.3493], ["O", 0.8217, 0.6034, 0.2297], ["Ga", 0.2138, 0.9612, 0.246], ["Ga", 0.1916, 0.6977, 0.3534], ["O", 0.3624, 0.5231, 0.616], ["Ti", 0.6226, 0.0083, 0.4322], ["O", 0.1129, 0.1878, 0.553], ["O", 0.6369, 0.3618, 0.4799], ["O", 0.0713, 0.0016, 0.2016], ["Ti", 0.3913, 0.0562, 0.0222], ["Ga", 0.7569, 0.2241, 0.9897], ["O", 0.7364, 0.1165, 0.8651], ["O", 0.8787, 0.4547, 0.4381], ["Ga", 0.7407, 0.4838, 0.5101], ["Ga", 0.8664, 0.8637, 0.4713], ["Ga", 0.7016, 0.2189, 0.4977], ["Ti", 0.6564, 0.6332, 0.7295], ["O", 0.0395, 0.6441, 0.3243], ["Ga", 0.3038, 0.7706, 0.1041], ["O", 0.7156, 0.511, 0.6599], ["O", 0.2757, 0.5616, 0.3618], ["Ti", 0.5912, 0.8425, 0.1556], ["Ga", 0.3816, 0.989, 0.7308], ["Ga", 0.9537, 0.0252, 0.3079], ["O", 0.9816, 0.749, 0.0962], ["Ga", 0.3353, 0.9617, 0.5002], ["O", 0.4872, 0.2657, 0.2729], ["O", 0.3329, 0.0844, 0.6118], ["O", 0.0433, 0.0265, 0.9515], ["O", 0.5018, 0.5182, 0.303], ["O", 0.622, 0.5793, 0.8917], ["O", 0.7797, 0.7028, 0.8179], ["O", 0.9424, 0.1288, 0.7125], ["O", 0.2389, 0.6898, 0.6873], ["O", 0.4542, 0.7966, 0.1173], ["O", 0.8545, 0.2461, 0.5001], ["O", 0.9206, 0.7674, 0.5778], ["O", 0.3198, 0.2042, 0.0339], ["O", 0.3034, 0.5993, 0.8744], ["Ti", 0.7961, 0.4615, 0.1411], ["O", 0.8537, 0.5555, 0.0075], ["Ti", 0.1758, 0.9397, 0.9309], ["Ti", 0.6087, 0.7393, 0.4634], ["Ti", 0.7313, 0.6582, 0.9759], ["O", 0.5343, 0.986, 0.7591], ["O", 0.7125, 0.3735, 0.0119], ["O", 0.2486, 0.1818, 0.2897], ["Ti", 0.9037, 0.0653, 0.842], ["O", 0.6603, 0.7322, 0.6115], ["O", 0.6142, 0.7485, 0.2817], ["O", 0.0972, 0.5951, 0.9138], ["O", 0.1094, 0.543, 0.5411], ["O", 0.31, 0.0107, 0.8728], ["O", 0.0888, 0.2361, 0.1199], ["O", 0.4611, 0.7188, 0.4829], ["O", 0.6984, 0.7895, 0.0501], ["O", 0.2448, 0.3863, 0.9461], ["Ga", 0.1538, 0.2381, 0.403], ["Ga", 0.5723, 0.4596, 0.9922], ["O", 0.4806, 0.9673, 0.4388], ["O", 0.0297, 0.6955, 0.7417], ["Ti", 0.3611, 0.2907, 0.8916], ["O", 0.3587, 0.8701, 0.6298], ["Ga", 0.2552, 0.2204, 0.6176], ["O", 0.5302, 0.9779, 0.0007], ["Ga", 0.9277, 0.7249, 0.238], ["Ga", 0.9975, 0.6125, 0.0328], ["Ti", 0.1735, 0.7125, 0.8257], ["Ga", 0.0876, 0.3746, 0.1856], ["O", 0.2955, 0.2679, 0.7587], ["O", 0.2712, 0.9667, 0.0873], ["O", 0.6551, 0.1637, 0.0902], ["O", 0.8784, 0.0961, 0.1866], ["Ga", 0.896, 0.7801, 0.7376], ["O", 0.4534, 0.43, 0.0931], ["O", 0.2308, 0.7994, 0.2401], ["Ti", 0.2215, 0.525, 0.9911], ["Ga", 0.2617, 0.4853, 0.5037], ["O", 0.9094, 0.3687, 0.2035]]}, "structure_after_r2scan": {"lattice_angstrom": [[11.762, 0.321, 0.021], [0.321, 11.855, -0.049], [0.021, -0.049, 11.446]], "sites_fractional": [["Ga", 0.6446, 0.6072, 0.2642], ["O", 0.6465, 0.5681, 0.1018], ["O", 0.2682, 0.3856, 0.2047], ["O", 0.2569, 0.9867, 0.3923], ["O", 0.671, 0.613, 0.4269], ["O", 0.8768, 0.9228, 0.8079], ["Ga", 0.9109, 0.3135, 0.3612], ["Ga", 0.0122, 0.5214, 0.4154], ["O", 0.9116, 0.8563, 0.3099], ["Ti", 0.5985, 0.0522, 0.8868], ["O", 0.9287, 0.0086, 0.4672], ["O", 0.9054, 0.1873, 0.97], ["Ti", 0.0031, 0.1214, 0.09], ["Ti", 0.5884, 0.1308, 0.216], ["O", 0.4745, 0.4074, 0.8563], ["O", 0.4844, 0.6499, 0.7318], ["O", 0.4355, 0.0941, 0.1808], ["Ti", 0.368, 0.5019, 0.2131], ["O", 0.1519, 0.8755, 0.7949], ["O", 0.7227, 0.8782, 0.4552], ["Ga", 0.0843, 0.7014, 0.5957], ["Ga", 0.404, 0.5235, 0.7684], ["O", 0.2149, 0.7892, 0.9753], ["O", 0.1432, 0.7798, 0.4782], ["Ga", 0.5699, 0.3826, 0.3342], ["Ga", 0.3797, 0.7077, 0.6207], ["O", 0.6162, 0.9783, 0.2499], ["O", 0.0898, 0.4984, 0.0963], ["O", 0.2942, 0.6071, 0.1192], ["O", 0.4852, 0.16, 0.901], ["O", 0.0086, 0.1818, 0.3689], ["O", 0.6482, 0.094, 0.5619], ["O", 0.7027, 0.4115, 0.2603], ["O", 0.2646, 0.3256, 0.4976], ["Ga", 0.9702, 0.1392, 0.547], ["Ti", 0.3433, 0.2394, 0.1993], ["O", 0.669, 0.1549, 0.353], ["O", 0.0753, 0.3835, 0.3504], ["O", 0.8137, 0.6035, 0.2301], ["Ga", 0.2187, 0.9582, 0.2463], ["Ga", 0.1797, 0.6969, 0.35], ["O", 0.3627, 0.5164, 0.6143], ["Ti", 0.6339, 0.0037, 0.4326], ["O", 0.1228, 0.1817, 0.5589], ["O", 0.6343, 0.3676, 0.4826], ["O", 0.0768, 0.0061, 0.2028], ["Ti", 0.3934, 0.0561, 0.0269], ["Ga", 0.7554, 0.2261, 0.9886], ["O", 0.7386, 0.1176, 0.8633], ["O", 0.876, 0.4572, 0.4417], ["Ga", 0.7321, 0.4908, 0.5055], ["Ga", 0.8793, 0.8627, 0.4675], ["Ga", 0.6983, 0.2214, 0.5009], ["Ti", 0.6487, 0.6438, 0.7284], ["O", 0.0333, 0.6379, 0.3156], ["Ga", 0.3049, 0.7638, 0.1038], ["O", 0.7127, 0.5231, 0.659], ["O", 0.2703, 0.5612, 0.3638], ["Ti", 0.5815, 0.8502, 0.1482], ["Ga", 0.3976, 0.9868, 0.7337], ["Ga", 0.9546, 0.0231, 0.3047], ["O", 0.9583, 0.7398, 0.0811], ["Ga", 0.3551, 0.9533, 0.5021], ["O", 0.4866, 0.272, 0.2731], ["O", 0.3565, 0.0816, 0.6075], ["O", 0.0476, 0.0285, 0.9489], ["O", 0.5003, 0.5222, 0.3006], ["O", 0.6211, 0.5838, 0.8923], ["O", 0.7726, 0.7083, 0.8203], ["O", 0.9448, 0.1217, 0.7062], ["O", 0.2335, 0.6893, 0.6802], ["O", 0.4533, 0.7889, 0.1072], ["O", 0.8491, 0.2472, 0.5027], ["O", 0.9148, 0.7623, 0.5802], ["O", 0.3255, 0.2062, 0.0352], ["O", 0.3052, 0.5983, 0.8755], ["Ti", 0.7919, 0.4615, 0.1434], ["O", 0.8502, 0.5453, 0.0016], ["Ti", 0.1836, 0.9419, 0.9258], ["Ti", 0.5893, 0.7597, 0.4629], ["Ti", 0.73, 0.6562, 0.9765], ["O", 0.549, 0.9749, 0.7681], ["O", 0.7094, 0.3742, 0.0129], ["O", 0.2468, 0.1826, 0.2939], ["Ti", 0.9067, 0.0655, 0.8394], ["O", 0.6397, 0.7484, 0.6143], ["O", 0.6022, 0.7601, 0.2822], ["O", 0.1025, 0.5967, 0.9114], ["O", 0.1032, 0.5453, 0.5426], ["O", 0.3182, 0.0094, 0.8739], ["O", 0.0921, 0.2346, 0.117], ["O", 0.4484, 0.7151, 0.4785], ["O", 0.6951, 0.7873, 0.0559], ["O", 0.2491, 0.3851, 0.9388], ["Ga", 0.1519, 0.2427, 0.4084], ["Ga", 0.571, 0.4647, 0.9909], ["O", 0.507, 0.9274, 0.455], ["O", 0.0278, 0.7069, 0.751], ["Ti", 0.3723, 0.2904, 0.8918], ["O", 0.3616, 0.8675, 0.6385], ["Ga", 0.266, 0.2139, 0.6157], ["O", 0.5371, 0.9734, 0.0137], ["Ga", 0.9177, 0.7209, 0.2309], ["Ga", 0.9909, 0.6023, 0.0228], ["Ti", 0.174, 0.7147, 0.8262], ["Ga", 0.0836, 0.373, 0.1831], ["O", 0.3108, 0.2621, 0.7572], ["O", 0.2781, 0.9693, 0.0891], ["O", 0.6531, 0.1612, 0.0832], ["O", 0.8813, 0.1033, 0.1865], ["Ga", 0.8872, 0.7833, 0.7431], ["O", 0.4491, 0.4372, 0.0871], ["O", 0.2266, 0.7976, 0.2395], ["Ti", 0.2248, 0.5217, 0.991], ["Ga", 0.2564, 0.4838, 0.5072], ["O", 0.9119, 0.369, 0.2026]]}, "run_times": ["r²SCAN and HSE06 on the channel's crystal in our DFT code (8 atoms): 8 s on 16 vCPUs (Intel Xeon).", "melt, quench and vibrations of the glass with PET-MAD, 6 runs (116 atoms): 2,229 to 3,043 s each on 4 vCPUs (AMD EPYC).", "r²SCAN relaxation of the glass in our DFT code, 6 runs (116 atoms): 221 to 448 s each on 16 vCPUs (AMD EPYC).", "levels of the glass in our DFT code, once with HSE06 and twice with dielectric-dependent PBE0, 6 runs (116 atoms): 527 to 951 s each on 16 vCPUs (AMD EPYC, Intel Xeon).", "melt and quench of the insulator on the channel with PET-MAD, 10 runs (288 atoms): 1,259 to 1,752 s each on 16 vCPUs (AMD EPYC).", "r²SCAN relaxation of the stack in our DFT code, 10 runs (384 atoms): 227 to 689 s each on 16 vCPUs (AMD EPYC, Intel Xeon)."]}